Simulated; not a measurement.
{"formula": "La3In3Al2", "space_group": "Cmcm", "property": "magnetic moments under pressure", "method": {"name": "r²SCAN, from cells of slightly less and more volume with the shape and atoms relaxed, at 0 K", "program": "dft", "known_error": "In our tests of r²SCAN on three strongly magnetic metals, the net moment's fall with pressure was within 12% of the measured one in two of them, but three times too small in YFe₂, and in 29 crystals whose d ln m/d ln V was 1 or more, another meta-GGA found no magnetic order in half, and typically differed by a factor of two in the rest."}, "notes": ["The remaining notes are on the crystal's structure and ground state.", "r²SCAN can give a metal moments that are too large, or that the real one lacks, and can choose the wrong order."], "structure": {"cell": {"a": 4.747, "b": 11.688, "c": 16.032}, "sites": [["La", "4c", 0, 0.1377, 0.25], ["La", "8f", 0, 0.4179, 0.1105], ["In", "4c", 0, 0.8478, 0.25], ["In", "8f", 0, 0.1231, 0.0362], ["Al", "8f", 0, 0.2892, 0.6047]], "relaxed_in": "r²SCAN", "starting_structure": "a calculated one from the Alexandria database"}, "values": {"log_moment_slope_with_log_volume": 0.14, "hydrostatic_bulk_modulus_GPa": 58.7}, "ground_state": {"method": "r²SCAN", "program": "dft", "energy_above_hull_meV_per_atom": 26, "magnetic_order": "ferromagnetic"}, "notes_on_the_results": {"notes": ["With 2% less and more volume (steps of 0.02 in ln V), and the shape and atoms relaxed, in the same magnetic order, the pressure changes by +1.22 and −1.12 GPa, which is a bulk modulus of 58.7 GPa. Each 1% of volume changes a by 0.28%, b by 0.37% and c by 0.35%.", "The integral of the spin density's size, which is 0.26 μB per atom, changes by −0.30% when squeezed and by +0.25% when stretched, so d ln m/d ln V is 0.14. The net moment changes by +0.001 and −0.002 μB per formula unit."]}, "run_times": {"this_property": ["r²SCAN relaxation in a fixed cell, 8 runs (16 atoms, 288 k-points, spin-polarised): from 76 s (3 steps) to 3.7 min (5 steps) on 16 vCPUs (Intel Xeon), summing to 18 min."]}}